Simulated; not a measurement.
{"material": "amorphous SiO₂/largely crystalline HfO₂ with an oxide layer of 75% Ta and 25% Mg", "family": "dipole layers between amorphous silica and largely crystalline hafnia", "design": {"dopant": "Mg", "codopant": "Ta", "share": 75}, "added_cations_1e14_per_cm2": {"Mg": 1.81, "Ta": 5.44}, "method": "Learned potentials made this structure. NEP89 quenched the two films, and PET-MAD relaxed them, and then, with every mass set to 25 u, melted the middle of the stack at 5000 K, held it at 3200 K for 4.5 ps, cooled it to 1400 K in 9 ps and then to 100 K, and relaxed it. r²SCAN at 500 eV (PAW, Γ point, dipole correction) then relaxed it for up to 12 steps, towards 0.12 eV/Å. Atoms tagged 0 stayed where the potentials put them, and those tagged 2 moved as one body. The undoped stacks' and crystalline oxides' values were calculated beforehand in the DFT code, with the same PAW files. A threshold shift is the vacuum step of a blank, which is the same stack with a layer of HfO₂, less this stack's.", "check_against_measurements": "This method missed its check: for six elements, differences between mean shifts were 0.32 V off, where 0.25 was allowed and predicting no change gives 0.44. That supports a large change's direction, and not its size. The other quantities are unchecked.", "limits": "There is no silicon channel, gate metal or fixed charge, and the layer was put at the interface by hand. The potentials have no explicit long-range electrostatics. PET-MAD's energies favour large dipoles more than r²SCAN's do, so it probably exaggerates differences between layers. The slab's free faces can set its gap. The melt's height is fixed by an assumed volume for each oxide, which the added thickness mostly repeats.", "note": "This is one small glass. Its step scatters from glass to glass by 0.6 to 1.2 V, depending on the layer, so only the mean of many is a prediction. A state's shares are as the DFT code divides it among the atoms, and another division would give other shares.", "zero_of_the_shifts": "The blank only adds HfO₂ to HfO₂, which should shift nothing, yet its vacuum step lies 0.26 ± 0.05 V from that of the stack with no layer, for an unknown cause. So the zero of these shifts is unsure by about that much, and those from the blank were mostly more negative than the measured ones. This layer's mean shift is negative from the blank and positive from the stack with no layer, so the calculation doesn't show which way it moves a threshold.", "threshold_shift_of_all_cells_V": {"mean": -0.148, "standard_error": 0.067, "cells": 127, "mean_from_the_stack_with_no_layer": 0.116}, "r2SCAN": {"vacuum_step_hafnia_less_silica_eV": -1.512, "slab_gap_eV": 3.69, "highest_filled_state_shares": {"O": 0.95, "Si": 0.0, "Hf": 0.05, "Ta": 0.0, "Mg": 0.0}, "lowest_empty_state_shares": {"O": 0.33, "Si": 0.01, "Hf": 0.04, "Ta": 0.62, "Mg": 0.0}, "threshold_shift_V": -0.328, "largest_force_left_eV_per_angstrom": 0.125, "dopants": {"Mg": {"effective_coordination_number": 4.01, "oxygen_bond_angstrom": 2.013, "share_of_its_oxygens_on_Si": 0.22, "share_of_its_oxygens_on_Hf": 0.67}, "Ta": {"effective_coordination_number": 5.12, "oxygen_bond_angstrom": 1.949, "share_of_its_oxygens_on_Si": 0.44, "share_of_its_oxygens_on_Hf": 0.41}}, "Si_O_Si_bridges": 40, "oxygens_on_one_Si": 16, "O_O_bonds": 0}, "structure_from_the_learned_potentials": {"cell_angstrom": [10.5, 10.5, 30.0], "elements": "O Si O Si O O Si Si O Si O Si O O O O Si O O O O Si Si O O O Si O O O O O Si O O O O Si O O O O Si O O Si Si Si O O O Si O O Si O O O O O O Si Si O O O O O Si Si Si Si O Hf O O Hf O O O Hf Hf O O O Hf O Hf O Hf O O Hf O O O O Hf O O O O O Hf Hf O O Hf Hf O O Hf Hf O Hf O O Hf O O O O O O O O Hf O Hf O Hf O O O O O O Hf O O O Hf Hf Hf Ta O O O O Mg O O Ta O O Ta Mg O O O O O O Ta O Ta O Ta O", "tags": "0011100001111100010101111001100101010111011010111111001101100000000000111122222221121211112122221211111121212222222221211112222111221212111121111111111111111111111111111", "positions_angstrom": [[10.264, 2.8, 5.705], [2.263, 7.018, 7.25], [0.29, 3.43, 11.7], [7.034, 8.804, 12.459], [3.862, 6.589, 10.807], [3.798, 2.827, 8.494], [10.419, 5.594, 7.745], [8.931, 3.667, 6.214], [3.517, 6.931, 6.246], [4.963, 5.442, 11.08], [4.83, 1.187, 10.426], [3.945, 2.546, 10.133], [8.47, 4.534, 12.312], [4.018, 9.125, 10.179], [2.628, 7.058, 8.83], [5.298, 7.05, 8.07], [6.586, 6.3, 8.662], [8.17, 9.848, 12.984], [7.691, 7.498, 8.728], [9.177, 6.318, 10.675], [1.378, 5.684, 7.066], [6.278, 9.637, 16.146], [3.186, 9.237, 16.24], [8.911, 2.69, 10.187], [0.184, 0.153, 11.265], [4.754, 1.205, 6.553], [3.985, 2.627, 6.89], [6.424, 9.507, 11.085], [0.586, 9.144, 13.477], [5.816, 10.239, 8.524], [1.142, 0.468, 6.335], [3.173, 8.283, 14.942], [9.658, 3.0, 8.775], [2.234, 3.817, 13.336], [2.437, 2.69, 6.342], [1.968, 6.069, 18.67], [10.167, 6.987, 8.521], [8.826, 6.138, 12.222], [4.604, 3.905, 10.735], [5.624, 8.37, 13.287], [7.506, 3.908, 5.428], [1.617, 8.4, 10.771], [5.291, 10.138, 10.085], [3.308, 9.922, 7.645], [1.099, 1.479, 13.242], [5.055, 7.336, 6.483], [0.516, 9.486, 10.203], [9.073, 7.45, 9.555], [6.273, 5.792, 10.173], [8.826, 1.912, 12.736], [9.504, 8.882, 10.095], [1.576, 4.196, 14.803], [1.452, 8.335, 6.741], [1.031, 9.946, 8.742], [3.044, 7.828, 10.176], [2.585, 2.355, 11.037], [5.306, 8.948, 6.259], [9.957, 7.777, 18.451], [5.158, 5.648, 12.691], [5.923, 6.235, 5.617], [10.247, 4.506, 8.927], [1.723, 9.815, 7.32], [6.281, 4.722, 6.189], [6.855, 5.044, 7.678], [4.933, 3.802, 6.261], [8.547, 2.899, 7.597], [9.44, 5.187, 6.524], [0.447, 2.175, 8.19], [0.943, 2.064, 6.62], [4.836, 10.209, 7.218], [1.614, 2.736, 12.299], [9.2, 3.156, 11.747], [1.049, 5.204, 20.896], [8.94, 4.299, 16.142], [0.688, 6.455, 24.509], [0.683, 8.896, 24.571], [9.438, 2.508, 24.148], [2.434, 6.504, 22.55], [4.184, 6.454, 24.508], [2.435, 1.256, 22.566], [2.434, 7.75, 24.139], [2.274, 1.776, 17.047], [0.53, 2.638, 20.162], [9.435, 9.229, 22.757], [2.873, 0.589, 18.693], [5.937, 2.508, 24.148], [3.989, 8.019, 20.333], [5.869, 1.77, 20.506], [7.408, 5.326, 15.261], [2.396, 6.801, 20.551], [5.932, 6.508, 22.55], [5.918, 0.355, 19.091], [0.687, 5.091, 23.032], [2.435, 3.974, 22.751], [7.686, 8.897, 24.572], [0.686, 3.653, 24.567], [7.768, 0.042, 20.935], [9.435, 7.752, 24.141], [7.201, 5.336, 20.768], [7.848, 7.892, 20.347], [5.442, 5.84, 18.335], [0.08, 5.332, 17.202], [4.18, 5.495, 20.785], [9.587, 6.956, 20.471], [4.185, 10.343, 23.048], [4.085, 2.683, 20.733], [9.438, 6.504, 22.554], [0.728, 4.348, 19.049], [7.687, 10.344, 23.051], [5.937, 3.979, 22.753], [7.687, 1.211, 24.525], [2.436, 2.506, 24.149], [0.685, 10.343, 23.049], [9.439, 3.974, 22.749], [7.689, 5.091, 23.03], [0.689, 1.209, 24.525], [4.184, 8.895, 24.569], [9.563, 1.302, 20.494], [4.187, 1.209, 24.524], [2.49, 3.196, 18.669], [0.384, 1.472, 17.015], [6.714, 8.025, 16.134], [5.95, 8.364, 18.875], [5.937, 9.233, 22.761], [7.689, 3.653, 24.563], [5.936, 1.26, 22.566], [5.935, 7.751, 24.139], [4.816, 6.151, 15.421], [7.56, 9.576, 19.196], [6.19, 0.05, 14.88], [4.185, 5.09, 23.032], [2.434, 9.229, 22.758], [7.887, 2.568, 20.55], [9.436, 1.255, 22.568], [9.085, 3.06, 17.897], [7.684, 6.456, 24.503], [2.67, 0.207, 15.908], [2.415, 1.587, 20.432], [0.785, 7.905, 20.721], [4.122, 0.133, 20.904], [4.185, 3.652, 24.565], [7.686, 4.109, 19.233], [4.279, 9.605, 19.136], [5.797, 6.767, 20.236], [1.116, 7.345, 13.98], [0.747, 0.247, 20.956], [4.736, 9.517, 16.862], [5.92, 3.183, 18.997], [2.45, 8.466, 17.506], [4.222, 4.145, 19.289], [2.692, 7.053, 12.936], [7.515, 10.222, 17.086], [9.047, 1.183, 16.82], [0.384, 7.833, 15.722], [10.148, 6.487, 13.155], [0.801, 7.134, 17.406], [7.601, 1.108, 14.138], [9.147, 0.398, 18.71], [1.778, 5.798, 15.017], [9.461, 5.157, 19.635], [10.469, 3.919, 14.906], [7.834, 5.414, 17.614], [2.417, 3.345, 15.883], [4.402, 7.027, 13.792], [7.71, 7.303, 12.454], [10.163, 0.232, 13.135], [8.029, 2.44, 15.755], [6.374, 6.231, 16.579], [9.438, 0.438, 15.052]]}, "structure_after_r2SCAN": {"cell_angstrom": [10.5, 10.5, 30.0], "elements": "O Si O Si O O Si Si O Si O Si O O O O Si O O O O Si Si O O O Si O O O O O Si O O O O Si O O O O Si O O Si Si Si O O O Si O O Si O O O O O O Si Si O O O O O Si Si Si Si O Hf O O Hf O O O Hf Hf O O O Hf O Hf O Hf O O Hf O O O O Hf O O O O O Hf Hf O O Hf Hf O O Hf Hf O Hf O O Hf O O O O O O O O Hf O Hf O Hf O O O O O O Hf O O O Hf Hf Hf Ta O O O O Mg O O Ta O O Ta Mg O O O O O O Ta O Ta O Ta O", "tags": "0011100001111100010101111001100101010111011010111111001101100000000000111122222221121211112122221211111121212222222221211112222111221212111121111111111111111111111111111", "positions_angstrom": [[10.264, 2.8, 5.705], [2.263, 7.018, 7.25], [0.458, 3.588, 11.676], [7.258, 8.92, 12.451], [3.656, 6.348, 10.823], [3.798, 2.827, 8.494], [10.419, 5.594, 7.745], [8.931, 3.667, 6.214], [3.517, 6.931, 6.246], [4.943, 5.413, 11.107], [4.841, 1.123, 10.422], [4.019, 2.518, 10.11], [8.667, 4.633, 12.39], [4.155, 8.962, 10.219], [2.628, 7.058, 8.83], [5.298, 7.05, 8.07], [6.586, 6.3, 8.662], [8.405, 9.972, 12.949], [7.691, 7.498, 8.728], [9.125, 6.273, 10.605], [1.378, 5.684, 7.066], [6.78, 10.055, 16.179], [3.764, 9.66, 16.251], [8.982, 2.746, 10.231], [0.276, 0.178, 11.243], [4.754, 1.205, 6.553], [3.985, 2.627, 6.89], [6.559, 9.56, 11.083], [0.734, 9.273, 13.484], [5.816, 10.239, 8.524], [1.142, 0.468, 6.335], [3.906, 8.571, 15.112], [9.658, 3.0, 8.775], [2.631, 3.82, 13.114], [2.437, 2.69, 6.342], [2.631, 6.545, 18.646], [10.167, 6.987, 8.521], [9.022, 6.226, 12.192], [4.723, 3.83, 10.79], [5.94, 8.461, 13.349], [7.506, 3.908, 5.428], [1.628, 8.375, 10.77], [5.348, 10.085, 10.099], [3.308, 9.922, 7.645], [1.231, 1.596, 13.166], [5.055, 7.336, 6.483], [0.545, 9.48, 10.202], [9.073, 7.458, 9.541], [6.214, 5.84, 10.174], [9.034, 2.052, 12.728], [9.534, 8.864, 10.129], [2.26, 4.48, 14.561], [1.452, 8.335, 6.741], [1.031, 9.946, 8.742], [3.068, 7.742, 10.222], [2.61, 2.332, 10.902], [5.306, 8.948, 6.259], [10.541, 8.116, 18.324], [5.213, 5.792, 12.679], [5.923, 6.235, 5.617], [10.247, 4.506, 8.927], [1.723, 9.815, 7.32], [6.281, 4.722, 6.189], [6.855, 5.044, 7.678], [4.933, 3.802, 6.261], [8.547, 2.899, 7.597], [9.44, 5.187, 6.524], [0.447, 2.175, 8.19], [0.943, 2.064, 6.62], [4.836, 10.209, 7.218], [1.77, 2.802, 12.203], [9.376, 3.293, 11.734], [1.616, 5.788, 20.88], [9.604, 4.719, 16.071], [1.299, 7.028, 24.483], [1.294, 9.47, 24.545], [10.048, 3.082, 24.122], [3.045, 7.078, 22.524], [4.794, 7.027, 24.481], [3.046, 1.83, 22.54], [3.045, 8.324, 24.113], [2.829, 2.205, 16.955], [1.138, 3.155, 20.151], [10.045, 9.802, 22.731], [3.436, 1.057, 18.651], [6.548, 3.082, 24.122], [4.571, 8.565, 20.316], [6.476, 2.336, 20.487], [8.162, 5.841, 15.136], [2.986, 7.372, 20.526], [6.542, 7.082, 22.524], [6.529, 0.909, 19.103], [1.298, 5.665, 23.006], [3.046, 4.548, 22.725], [8.296, 9.47, 24.546], [1.296, 4.227, 24.541], [8.384, 0.595, 20.919], [10.046, 8.326, 24.115], [7.871, 5.899, 20.753], [8.519, 8.425, 20.3], [6.256, 6.331, 18.361], [0.81, 5.635, 17.193], [4.79, 6.034, 20.745], [10.2, 7.402, 20.413], [4.796, 10.917, 23.022], [4.655, 3.223, 20.689], [10.048, 7.078, 22.528], [1.376, 4.845, 19.054], [8.297, 10.918, 23.025], [6.547, 4.553, 22.727], [8.297, 1.785, 24.499], [3.046, 3.08, 24.123], [1.296, 10.917, 23.023], [10.05, 4.548, 22.723], [8.299, 5.664, 23.004], [1.299, 1.783, 24.499], [4.794, 9.468, 24.543], [10.144, 1.844, 20.463], [4.797, 1.782, 24.498], [3.069, 3.647, 18.572], [0.925, 1.932, 16.813], [7.248, 8.467, 16.116], [6.552, 8.915, 18.931], [6.547, 9.806, 22.735], [8.3, 4.227, 24.537], [6.546, 1.834, 22.54], [6.545, 8.324, 24.113], [5.44, 6.34, 15.483], [8.167, 10.103, 19.199], [6.577, 0.437, 14.905], [4.796, 5.664, 23.006], [3.045, 9.803, 22.732], [8.484, 3.123, 20.492], [10.047, 1.829, 22.542], [9.582, 3.452, 17.84], [8.294, 7.03, 24.477], [3.266, 0.622, 15.852], [3.004, 2.094, 20.39], [1.358, 8.441, 20.619], [4.719, 0.698, 20.904], [4.795, 4.225, 24.539], [8.241, 4.672, 19.161], [4.904, 10.171, 19.169], [6.419, 7.294, 20.22], [1.414, 7.538, 13.675], [1.341, 0.793, 20.933], [5.272, 9.954, 16.961], [6.49, 3.705, 18.964], [2.866, 8.946, 17.436], [4.797, 4.652, 19.256], [3.091, 7.821, 12.829], [8.002, 10.699, 17.097], [9.578, 1.625, 16.793], [0.992, 7.743, 15.531], [10.487, 6.584, 12.885], [1.438, 7.511, 17.351], [7.907, 1.615, 14.26], [9.768, 0.867, 18.675], [2.733, 6.053, 14.453], [10.075, 5.594, 19.566], [11.152, 4.456, 14.815], [8.525, 5.831, 17.487], [3.085, 3.689, 15.699], [4.64, 7.193, 13.888], [7.999, 7.448, 12.475], [10.261, 0.362, 13.103], [8.612, 2.91, 15.672], [7.028, 6.64, 16.458], [9.738, 0.724, 15.043]]}, "run_times": ["melt and quench of 2 cells with the learned potential PET-MAD, 64 runs (169 atoms): 2,224 to 4,476 s each on 4 vCPUs (AMD EPYC, Intel Xeon).", "r²SCAN relaxation, 128 runs (169 atoms): 119 to 1,225 s each on 16 vCPUs (AMD EPYC, Intel Xeon).", "HSE06 single point, 4 runs (169 atoms): 440 to 830 s each on 16 vCPUs (AMD EPYC, Intel Xeon)."]}